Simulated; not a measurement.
{"fragment": "SiHN(CH3)2", "formula": "SiC2H7N", "face": "TaSi₂(10-12)", "about": "Part of a network of reactions for the thermal atomic layer deposition of TaSi2 on itself. The slab was cut from the crystal at rev-vdW-DF2's lattice (a = 4.800, c = 6.586 Å), and is 7.6 Å thick, with its lowest 52% of atoms held and Si outermost. In rev-vdW-DF2 it had the lowest surface energy of 24 endings of 6 low-index faces that aren't polar, each in its smallest cell, at chemical potentials midway between those of the film's equilibria with its two neighbouring solids. In rev-vdW-DF2's tests of this slab with Cl, CO and an adatom, a finer k-mesh than the energies' moved an energy of adsorption by up to 0.009 eV (0.6%), a wider cell (where the site was the same) by 0.01 eV (0.7%), and more held layers by 0.06 eV (3.8%), where the percentages are of those energies' mean size.", "method": "Plane-wave PAW DFT. rev-vdW-DF2 made the structures and vibrations, from starts that learned potentials proposed, and r²SCAN+rVV10, optB88-vdW and RPBE are single points on those structures. optB88-vdW is close kin to rev-vdW-DF2, so their agreement shows little, and RPBE has no dispersion, so it binds large fragments too weakly. A star marks what is adsorbed. Each fragment is alone in its cell on a clean face, where a film that grows is crowded and rough. Energies are electronic, with no zero-point energy unless they say so. The slab is Ta27Si60, with its lowest 45 atoms held, in a cell of 1.53 nm² by 25 Å, with a dipole correction. Its k-mesh is 2×2 shifted for structures and 3×3 shifted for energies, which are extrapolated from a Gaussian smearing of 0.2 eV. Each energy had a search for lower electronic states. rev-vdW-DF2's also tested for a magnet, and the other methods have spin only where it found one. Free molecules and solids were relaxed in rev-vdW-DF2 too, in cells and meshes of their own, and each method has one cutoff for them and the slab. Atoms count as bonded within 1.22 times the sum of their covalent radii plus 0.1 Å, and hollows of different stacking aren't told apart. Wavenumbers are with the slab held still, so by the reduced mass the stretch of a bond to one of its atoms is too low, by up to about half where that atom is much the lighter.", "search": "The learned potential PET-MAD relaxed 112 starts, which were made by docking it at random sites. It then tried 64 changes to the lowest. Another learned potential relaxed 144 more starts. DFT relaxed 5 of the proposed structures.", "known_errors": ["Against 9 binding energies of H, O and small molecules on Ru, Rh and Ir, derived from measurements, the mean absolute error was 0.33 eV (29% of the mean size) in rev-vdW-DF2, 0.49 (43%) in r²SCAN+rVV10, 0.33 (29%) in optB88-vdW and 0.29 (25%) in RPBE. In rev-vdW-DF2, all of them were too strong. RPBE's error is mostly that of NH₃ and two alkanes, which it binds too weakly or not at all. In rev-vdW-DF2, 7 differences between them of over 0.2 eV (0.61 on average) were 25% off, and 100% had the right sign. So rev-vdW-DF2 missed our pass mark (0.2 eV and 25%, with differences under 50% off and 85% right in sign). Trends between faces are barely tested. No measured case had a halogen, a precursor or a large ligand, or was on Mo or a compound.", "A random 75 early fragments were searched again, about three times as hard and from another seed. In rev-vdW-DF2 that found a state over 0.1 eV lower (3% of a mean formation energy) in 6 of them, by at most 0.8 eV. The larger ones among them had had about 50 to 65 starts on PET-MAD, where later ones have 112."], "first_starts_that_became_something_else_on_PET-MAD": {"SiN(CH3)2* + H*": 3}, "formation_energy_eV": {"reaction": "2 CH4(g) + NH3(g) + SiH4(g) → SiHN(CH3)2* + 4 H2(g)", "rev-vdW-DF2": 0.19, "r²SCAN+rVV10": 0.36, "optB88-vdW": 0.32, "RPBE": 1.69, "range": "1.50 eV, 234% of their mean size (0.17 eV without RPBE)", "signs": "agree"}, "in_rev-vdW-DF2": {"bonded": "N to 1 Si; Si to 1 Si and 2 Ta", "bonds_to_the_slab_Å": {"N5–Si(s)": [1.94], "Si10–Si(s)": [2.52], "Si10–Ta(s)": [2.62, 2.64]}, "own_bonds_Å": {"C1–N5": 1.48, "N5–C6": 1.48, "N5–Si10": 1.94, "Si10–H11": 1.51}, "bader_charge_e": -0.57, "bader_charges_e": {"C1": 0.28, "N5": -1.49, "C6": 0.28, "Si10": 0.86}, "work_function_eV": {"clean": 4.94, "with_it": 4.36}, "d_band_centre_of_the_bonded_atoms_when_clean_eV": 0.59, "largest_move_of_a_slab_atom_Å": 0.08, "poses_and_their_eV_above_it_on_the_structures_mesh": [["N to 1 Si; Si to 1 Si and 2 Ta", 0.0], ["Si to 1 Si and 2 Ta; H to 1 Ta", 0.07], ["Si to 3 Si and 2 Ta; H to 1 Ta", 0.15], ["N to 1 Si; Si to 2 Si and 2 Ta", 0.17]], "structure_Å": "C1 0.00 0.00 2.37; H2 0.95 -0.09 1.83; H3 0.14 0.60 3.28; H4 -0.35 -1.01 2.65; N5 -1.00 0.67 1.50; C6 -2.28 0.77 2.26; H7 -2.10 1.30 3.21; H8 -2.66 -0.24 2.47; H9 -3.02 1.32 1.67; Si10 -0.39 2.28 0.62; H11 -0.29 3.19 1.83; Si(s) -1.14 0.08 -0.34; Ta(s) -1.84 2.45 -1.55; Ta(s) 1.22 1.27 -1.21"}, "run_times": ["a search for a fragment's poses with the learned potential PET-MAD (98 atoms): 704 s on 16 vCPUs (AMD EPYC).", "relaxations with a learned potential, and not DFT (98 atoms): 26 s on one shared H100.", "rev-vdW-DF2 relaxation of a slab, 6 runs (87 to 98 atoms): 36 to 837 s each on 16 vCPUs (AMD EPYC, Intel Xeon).", "rev-vdW-DF2 single point on a slab, with a search for lower electronic states, 4 runs (87 to 98 atoms): 24 to 502 s each on 16 vCPUs (AMD EPYC, Intel Xeon).", "r²SCAN+rVV10 single point on a slab, with a search for lower electronic states, 2 runs (87 to 98 atoms): 135 to 265 s each on 16 vCPUs (AMD EPYC).", "optB88-vdW single point on a slab, with a search for lower electronic states, 2 runs (87 to 98 atoms): 43 to 128 s each on 16 vCPUs (AMD EPYC, Intel Xeon).", "RPBE single point on a slab, with a search for lower electronic states, 2 runs (87 to 98 atoms): 48 to 78 s each on 16 vCPUs (AMD EPYC).", "rev-vdW-DF2 force constants of an adsorbate by finite differences in the DFT code, 2 runs (98 atoms): 761 to 1,058 s each on 16 vCPUs (AMD EPYC, Intel Xeon)."]}